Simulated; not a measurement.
{"formula": "C8H16CuF6N4O4V", "space_group": "P2/c", "property": "magnetic ordering temperature, exchange couplings and magnons", "method": {"name": "r²SCAN+rVV10 fit to collinear orders' energies, with a classical Monte Carlo", "program": "The DFT code and UppASD 6.0.2", "known_error": "On insulators in our tests, it came within a quarter of the measured ordering temperature for 8 of 17, and was mostly too high."}, "notes": ["These values belong to the calculated collinear order, which may well not be the real one, and another order would have others.", "The couplings are from the energies of collinear orders, with the relaxed crystal held. 12 runs were made, in cells of up to 320 atoms. The k-meshes have 8 to 16 points.", "The magnons are from linear spin-wave theory without anisotropy.", "This fit gave KCuF₃ five times its measured temperature, so with spins on Cu its temperatures may be far too high.", "The Curie–Weiss temperature is much rougher than an ordering temperature, and can have the wrong sign where couplings compete.", "A coupling's neighbours are the number of such pairs that an atom of its first site has, on average.", "With the same couplings, quantum spins S would have mean-field and Curie–Weiss temperatures (S + 1)/S times as large as these classical ones.", "The remaining notes are on the crystal's structure and ground state.", "Without a U, the gap in r²SCAN+rVV10 of a compound with moments on an open d shell can be several times too narrow.", "r²SCAN+rVV10 can choose the wrong magnetic order, or give one to a crystal that really has none."], "caution": "The crystal's structure or ground state is in some doubt; see the notes after the results.", "values": {"neel_temperature_K": 8.5, "mean_field_temperature_K": 15, "curie_weiss_temperature_K": -10, "model_keeps_the_order": true, "magnon_bandwidth_meV": 9.0, "fastest_magnon_speed_km_per_s": 1.6, "slowest_magnon_speed_km_per_s": 0.81, "mean_spins_with_what_they_induce_μB": {"Cu": 1.0, "V": 1.0}, "chief_couplings": [{"pair": "Cu–V", "distance_Å": 4.16, "neighbours": 2, "spins": "opposed", "J_meV": -0.35}, {"pair": "Cu–V", "distance_Å": 7.99, "neighbours": 2, "spins": "parallel", "J_meV": -0.03}, {"pair": "Cu–Cu", "distance_Å": 6.84, "neighbours": 2, "spins": "opposed", "J_meV": -1.18}, {"pair": "Cu–Cu", "distance_Å": 6.84, "neighbours": 2, "spins": "opposed", "J_meV": -0.75}]}, "structure": {"cell": {"a": 8.31, "b": 9.718, "c": 9.62, "beta": 91.9}, "sites": [["N", "4g", 0.0016, 0.1007, 0.1016], ["N", "4g", 0.0036, 0.3974, 0.1002], ["H", "4g", 0.1626, 0.2955, 0.5305], ["H", "4g", 0.1694, 0.4773, 0.7081], ["H", "4g", 0.1851, 0.0084, 0.8116], ["H", "4g", 0.1877, 0.19, 0.9941], ["H", "4g", 0.371, 0.0689, 0.666], ["H", "4g", 0.3717, 0.3512, 0.9502], ["H", "4g", 0.3766, 0.1671, 0.545], ["H", "4g", 0.3803, 0.4709, 0.8478], ["Cu", "2e", 0, 0.2503, 0.25], ["V", "2f", 0.5, 0.2344, 0.25], ["C", "4g", 0.0893, 0.3865, 0.5152], ["C", "4g", 0.0931, 0.4891, 0.6155], ["C", "4g", 0.1014, 0.0047, 0.8952], ["C", "4g", 0.1029, 0.1058, 0.9968], ["O", "4g", 0.3024, 0.131, 0.6115], ["O", "4g", 0.3041, 0.4117, 0.8936], ["F", "2f", 0.5, 0.0423, 0.25], ["F", "2f", 0.5, 0.425, 0.25], ["F", "4g", 0.2786, 0.2359, 0.266], ["F", "4g", 0.4679, 0.2304, 0.0614]], "relaxed_in": "r²SCAN+rVV10", "starting_structure": "a measured one from the Crystallography Open Database"}, "ground_state": {"method": "r²SCAN+rVV10", "program": "dft", "energy_above_hull_meV_per_atom": 207, "magnetic_order": "antiferromagnetic", "kind_of_order_is_decided_in_this_method": false}, "notes_on_the_results": {"notes": ["They are fitted to E = −Σ J e·e over pairs of unit vectors, so a positive J favours parallel spins. There are 7 couplings, out to 8.0 Å, which take in those of longer bonds. Of the couplings, 3 are too small to tell from none, and taken as none. The fit misses the energies by 0.02 meV per spin, where those energies span 2.6 meV per spin.", "All of one atom's couplings add up to: Cu +4.52, V +0.64 meV. In such a sum each counts as positive where it favours this order. In the model, parallel spins lie 2.6 meV per spin above this order, with the structure held.", "In the model this order is stable against every small turn, so no spiral, canting or other order lies lower.", "The remaining notes are on the crystal's structure and ground state.", "The crystal's relaxation began in space group P4/nbm with 80 atoms in the primitive cell, and didn't keep that symmetry.", "The magnetic order is undecided, since the lowest states are too close to rank with confidence."]}, "run_times": {"this_property": ["r²SCAN+rVV10 single point, 12 runs (spin-polarised): from 54 s (160 atoms, 16 k-points) to 3.5 min (320 atoms, 8 k-points) on 16 vCPUs (AMD EPYC), summing to 24 min.", "UppASD, classical Heisenberg Monte Carlo temperature scan with the model's ground state and spin waves (8 spins and 24 couplings per cell, supercells of some thousands of spins): 35 s on 16 vCPUs (AMD EPYC).", "Together these used 6.7 vCPU-hours."]}}